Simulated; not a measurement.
{"material": "Mg on AlGaSb₂(001)", "family": "semiconductors under one contact", "design": {"semiconductor": "AlGaSb2", "face": "(001)", "contact": "Mg"}, "name": "Mg on AlGaSb₂(001)", "semiconductor": "AlGaSb2", "semiconductor_face": "(001)", "contact": "Mg", "contact_structure": "hcp", "contact_space_group": "P6_3/mmc", "spin": "none, so any magnetic order is left out", "terminating_element": null, "segregated_element": null, "method": "Periodic cells of alternating semiconductor and contact, each with two interfaces and its own orientation of the contact, which takes the strain. The learned potential PET-MAD chose each cell's endings and arrangement. Our DFT code then relaxed all but the semiconductor's middle in r²SCAN (PAW, 480 eV). A barrier joins r²SCAN's Fermi level to the bulk's HSE06 band edges through the electrostatic potential in that middle, with spin–orbit coupling in the valence edge. It and the interface energy are means of the cell's two interfaces. The interface energy is against the bulk semiconductor and the strained contact, whose strain energy is the learned potential's, at the chemical potentials given, which are in the middle of any range that is left free, and against the pure element for any added atoms. That with no reservoir has each cell at the potentials that favour it least, of those that the two crystals allow with the difference between the two mixed elements held as given. A relaxation has settled once its forces are under 0.12 eV/Å and the next step promises under 0.03 eV, or once they are under 0.35 eV/Å and two steps have gained under 0.03 eV.", "check_against_measurements": {"summary": "The calculated electron barriers were compared with 84 published values, for cleanly laid metals and a few silicides on 16 semiconductors, and their difference between two semiconductors under one contact was 0.42 eV off (root mean square), or 0.38 eV without two partly finished cases. Diamond, SiC, GaN and ZnO were then set aside, as their barriers had been 0.6 to 1.2 eV off in separate checks of changing the contact, and on the other eleven it was 0.30 eV off, against 0.58 eV for predicting none, with barriers that were 0.16 eV too low on average, and nearly 0.4 eV on ZnS, ZnTe and CdTe. The difference between two contacts on one III–V crystal was worse than predicting none, and so was that between two nitrides or other such compounds on Si or Ge. On Ge, counting a later comparison, six of the seven contacts that were calculated under 0.35 eV measure 0.49 to 0.60. The ordered alloys, InAs, GaSb, AlSb, AlP, BP, BAs, BeTe, CdSe, the polar faces of CdS, compound contacts on any of these but Si and Ge, hole barriers, interface energies and the effect of changing the face are unchecked.", "properties": {"electron barrier": {"bar": "missed, with an error in a change of 0.42 eV, against a bar of 0.40 and 1.50 for predicting no change, once two partly finished cases are counted", "least_change_taken_as_resolved": "0.45 eV"}}, "failed": {"a barrier's change between two contacts on one III–V crystal": "an error in a change of 0.22 eV, against a bar of 0.40 and 0.17 for predicting no change", "a barrier's change between two nitrides or other such compounds on Si or Ge": "an error in a change of 0.36 eV, against a bar of 0.40 and 0.26 for predicting no change"}}, "notes": ["every interface is clean and at 0 K; the search lets the outer 3 to 4 Å of each crystal mix, which for a reactive metal can take up most or all of the contact, as that may be only 11 Å thick", "the search is short and can miss the lowest arrangement, and the barriers have no image lowering or band bending", "the k-mesh is shifted to leave out the zone's centre, so states at a band's very edge aren't sampled; a negative barrier means that the Fermi level lies in the band, and its size is rough", "VASP supplied the band edges' small steps from the k-mesh to the true extrema, and the spin–orbit shift", "the two mixed elements' chemical potentials differ as the energies of formation of AlSb and GaSb do, or as nearly as the contact allows", "AlGaSb₂ is an ordered crystal, which stands for the alloy with equal parts", "a parent compound's calculated gap is 0.2 to 0.4 eV too narrow, so this crystal's is probably narrower than the real alloy's"], "caution": "Some of these results are doubtful; see the notes after them.", "electron_barrier_eV": 0.3, "hole_barrier_eV": 0.55, "hse06_band_gap_eV": 0.85, "interface_energy_J_per_m2": 0.12, "interface_energy_with_no_reservoir_J_per_m2": 0.23, "values_are": "means over the cells", "cells_without_a_result": 0, "barrier_standard_error_eV": 0.07, "barrier_standard_error_is": "from the 0.14 eV by which such a contact's cells usually scatter", "chemical_potentials_against_the_elements_eV": {"Al": -0.3, "Ga": -0.23, "Sb": -0.23, "Mg": 0.0}, "cells": [{"contact_face": "(10-11)", "contact_strains_percent": [4.1, -1.8], "area_angstrom2": 57.0, "formula": "Al12Ga11Mg33Sb26", "electron_barrier_eV": 0.44, "hole_barrier_eV": 0.4, "interface_energy_J_per_m2": 0.04, "k_mesh": [4, 4, 1], "largest_force_eV_per_angstrom": 0.026, "relaxation_settled": true, "thickest_mixed_layer_angstrom": 2.7, "contact_atoms": 33, "contact_atoms_over_3.6_angstrom_from_the_semiconductors": 18, "structure_from_the_learned_potential": {"lattice_angstrom": [[4.358, 4.358, 0.0], [-8.716, 4.358, 0.0], [-2.569, 0.247, 38.611]], "species": ["Mg", "Mg", "Mg", "Mg", "Mg", "Mg", "Mg", "Mg", "Mg", "Mg", "Mg", "Sb", "Sb", "Sb", "Al", "Al", "Al", "Sb", "Sb", "Sb", "Ga", "Ga", "Ga", "Sb", "Sb", "Sb", "Al", "Al", "Al", "Sb", "Sb", "Sb", "Ga", "Ga", "Ga", "Sb", "Sb", "Sb", "Al", "Al", "Al", "Sb", "Sb", "Sb", "Ga", "Ga", "Ga", "Sb", "Sb", "Sb", "Al", "Al", "Al", "Sb", "Sb", "Sb", "Mg", "Ga", "Mg", "Mg", "Mg", "Sb", "Sb", "Ga", "Mg", "Mg", "Mg", "Mg", "Mg", "Mg", "Mg", "Mg", "Mg", "Mg", "Mg", "Mg", "Mg", "Mg", "Mg", "Mg", "Mg", "Mg"], "cartesian_positions_angstrom": [[0.886, 3.627, -16.866], [-2.003, 4.956, -16.718], [-4.909, 6.435, -16.652], [-0.622, 0.867, -16.568], [-3.684, 2.334, -16.501], [-6.541, 3.728, -16.391], [1.618, 2.004, -14.392], [-4.306, 4.426, -14.208], [-1.652, 2.293, -14.189], [-0.028, 4.988, -14.072], [-4.353, 8.025, -13.965], [-6.47, 4.33, -12.365], [2.138, 4.336, -12.344], [-2.201, 4.419, -12.334], [-2.163, 2.206, -10.783], [-6.557, 6.496, -10.772], [-2.169, 6.564, -10.742], [-4.368, 6.543, -9.233], [-4.34, 2.181, -9.228], [-0.004, 2.174, -9.22], [-4.357, 4.363, -7.691], [-0.003, -0.002, -7.685], [0.001, 4.359, -7.688], [-6.537, 4.358, -6.152], [2.179, 4.358, -6.152], [-2.179, 4.358, -6.152], [-2.179, 6.537, -4.608], [-6.537, 6.537, -4.608], [-2.179, 2.179, -4.608], [-4.358, 2.179, -3.064], [-4.358, 6.537, -3.064], [0.0, 2.179, -3.064], [-4.358, 4.358, -1.532], [0.0, 0.0, -1.532], [0.0, 4.358, -1.532], [-6.537, 4.358, 0.0], [2.179, 4.358, 0.0], [-2.179, 4.358, 0.0], [-2.179, 6.537, 1.544], [-6.537, 6.537, 1.544], [-2.179, 2.179, 1.544], [-4.358, 2.179, 3.088], [-4.358, 6.537, 3.088], [0.0, 2.179, 3.088], [-4.358, 4.358, 4.62], [0.0, 0.0, 4.62], [0.0, 4.358, 4.62], [-6.537, 4.358, 6.152], [2.179, 4.358, 6.152], [-2.179, 4.358, 6.152], [-2.166, 6.532, 7.701], [-6.586, 6.496, 7.702], [-2.132, 2.227, 7.696], [-0.008, 2.231, 9.281], [-4.365, 6.663, 9.235], [0.031, 6.349, 9.257], [2.432, 4.397, 10.072], [-4.403, 4.325, 10.505], [0.013, 2.316, 12.076], [0.073, 5.796, 12.053], [-4.136, 6.879, 12.133], [-6.476, 4.619, 12.323], [-2.382, 4.286, 12.41], [2.314, 4.248, 12.849], [-2.409, 2.154, 14.479], [0.17, 0.398, 14.513], [-5.365, 3.404, 14.606], [-5.886, 6.521, 14.742], [0.208, 3.92, 14.795], [-2.834, 5.277, 15.049], [-0.325, 6.052, 16.951], [-3.298, 7.528, 16.967], [2.528, 4.546, 16.969], [-1.954, 3.345, 17.318], [-4.924, 4.839, 17.332], [0.88, 1.892, 17.234], [-2.507, 5.666, 19.325], [-5.398, 7.098, 19.431], [0.451, 4.174, 19.345], [-4.098, 2.961, 19.74], [-7.006, 4.444, 19.762], [-1.135, 1.516, 19.749]]}, "structure_relaxed_in_r2scan": {"lattice_angstrom": [[4.358, 4.358, 0.0], [-8.716, 4.358, 0.0], [-2.627, 0.206, 38.582]], "species": ["Mg", "Mg", "Mg", "Mg", "Mg", "Mg", "Mg", "Mg", "Mg", "Mg", "Mg", "Sb", "Sb", "Sb", "Al", "Al", "Al", "Sb", "Sb", "Sb", "Ga", "Ga", "Ga", "Sb", "Sb", "Sb", "Al", "Al", "Al", "Sb", "Sb", "Sb", "Ga", "Ga", "Ga", "Sb", "Sb", "Sb", "Al", "Al", "Al", "Sb", "Sb", "Sb", "Ga", "Ga", "Ga", "Sb", "Sb", "Sb", "Al", "Al", "Al", "Sb", "Sb", "Sb", "Mg", "Ga", "Mg", "Mg", "Mg", "Sb", "Sb", "Ga", "Mg", "Mg", "Mg", "Mg", "Mg", "Mg", "Mg", "Mg", "Mg", "Mg", "Mg", "Mg", "Mg", "Mg", "Mg", "Mg", "Mg", "Mg"], "cartesian_positions_angstrom": [[0.891, 3.638, -16.873], [-2.011, 4.974, -16.712], [-4.903, 6.442, -16.648], [-0.636, 0.875, -16.563], [-3.689, 2.342, -16.501], [-6.543, 3.743, -16.389], [1.612, 1.999, -14.399], [-4.296, 4.448, -14.189], [-1.659, 2.301, -14.196], [-0.009, 4.997, -14.062], [-4.366, 7.998, -13.964], [-6.48, 4.328, -12.372], [2.149, 4.328, -12.332], [-2.185, 4.395, -12.324], [-2.156, 2.193, -10.76], [-6.562, 6.49, -10.762], [-2.169, 6.556, -10.748], [-4.365, 6.532, -9.231], [-4.344, 2.181, -9.222], [0.0, 2.17, -9.202], [-4.356, 4.359, -7.686], [-0.002, -0.012, -7.682], [0.001, 4.359, -7.685], [-6.537, 4.358, -6.152], [2.179, 4.358, -6.152], [-2.179, 4.358, -6.152], [-2.179, 6.537, -4.608], [-6.537, 6.537, -4.608], [-2.179, 2.179, -4.608], [-4.358, 2.179, -3.064], [-4.358, 6.537, -3.064], [0.0, 2.179, -3.064], [-4.358, 4.358, -1.532], [0.0, 0.0, -1.532], [0.0, 4.358, -1.532], [-6.537, 4.358, 0.0], [2.179, 4.358, 0.0], [-2.179, 4.358, 0.0], [-2.179, 6.537, 1.544], [-6.537, 6.537, 1.544], [-2.179, 2.179, 1.544], [-4.358, 2.179, 3.088], [-4.358, 6.537, 3.088], [0.0, 2.179, 3.088], [-4.358, 4.358, 4.62], [0.0, 0.0, 4.62], [0.0, 4.358, 4.62], [-6.537, 4.358, 6.152], [2.179, 4.358, 6.152], [-2.179, 4.358, 6.152], [-2.161, 6.534, 7.707], [-6.589, 6.489, 7.704], [-2.129, 2.234, 7.707], [-0.0, 2.262, 9.289], [-4.37, 6.682, 9.232], [0.039, 6.353, 9.282], [2.503, 4.435, 10.161], [-4.383, 4.345, 10.53], [0.022, 2.311, 12.104], [0.11, 5.796, 12.09], [-4.149, 6.9, 12.149], [-6.476, 4.625, 12.336], [-2.355, 4.312, 12.411], [2.323, 4.244, 12.887], [-2.385, 2.174, 14.467], [0.186, 0.383, 14.508], [-5.373, 3.388, 14.59], [-5.913, 6.519, 14.709], [0.198, 3.935, 14.778], [-2.832, 5.291, 15.032], [-0.333, 6.054, 16.94], [-3.296, 7.529, 16.968], [2.52, 4.539, 16.938], [-1.963, 3.33, 17.3], [-4.936, 4.847, 17.344], [0.874, 1.886, 17.22], [-2.525, 5.644, 19.297], [-5.423, 7.1, 19.41], [0.422, 4.152, 19.333], [-4.123, 2.949, 19.735], [-7.034, 4.444, 19.76], [-1.171, 1.505, 19.735]]}}, {"contact_face": "(0001)", "contact_strains_percent": [5.9, -5.6], "area_angstrom2": 114.0, "formula": "Al24Ga24Mg74Sb55", "electron_barrier_eV": 0.3, "hole_barrier_eV": 0.54, "interface_energy_J_per_m2": 0.11, "rough_electron_barriers_at_the_semiconductors_upper_and_lower_faces_from_the_field_in_its_middle_eV": [0.24, 0.36], "k_mesh": [4, 2, 1], "largest_force_eV_per_angstrom": 0.047, "relaxation_settled": true, "thickest_mixed_layer_angstrom": 3.9, "contact_atoms": 74, "contact_atoms_over_3.6_angstrom_from_the_semiconductors": 42, "structure_from_the_learned_potential": {"lattice_angstrom": [[-8.716, 0.0, 0.0], [-4.358, -13.075, 0.0], [4.519, 0.778, 41.43]], "species": ["Mg", "Mg", "Mg", "Mg", "Mg", "Mg", "Mg", "Mg", "Mg", "Mg", "Mg", "Mg", "Mg", "Sb", "Mg", "Mg", "Mg", "Mg", "Mg", "Mg", "Mg", "Mg", "Mg", "Mg", "Mg", "Sb", "Sb", "Sb", "Sb", "Sb", "Sb", "Al", "Al", "Al", "Al", "Al", "Al", "Sb", "Sb", "Sb", "Sb", "Sb", "Sb", "Ga", "Ga", "Ga", "Ga", "Ga", "Ga", "Sb", "Sb", "Sb", "Sb", "Sb", "Sb", "Al", "Al", "Al", "Al", "Al", "Al", "Sb", "Sb", "Sb", "Sb", "Sb", "Sb", "Ga", "Ga", "Ga", "Ga", "Ga", "Ga", "Sb", "Sb", "Sb", "Sb", "Sb", "Sb", "Al", "Al", "Al", "Al", "Al", "Al", "Sb", "Sb", "Sb", "Sb", "Sb", "Sb", "Ga", "Ga", "Ga", "Ga", "Ga", "Ga", "Sb", "Sb", "Sb", "Sb", "Sb", "Sb", "Al", "Al", "Al", "Al", "Al", "Al", "Sb", "Sb", "Sb", "Sb", "Sb", "Sb", "Ga", "Ga", "Ga", "Ga", "Mg", "Ga", "Mg", "Mg", "Sb", "Sb", "Sb", "Sb", "Mg", "Ga", "Sb", "Mg", "Mg", "Mg", "Mg", "Mg", "Mg", "Mg", "Sb", "Mg", "Mg", "Mg", "Mg", "Mg", "Mg", "Mg", "Mg", "Mg", "Mg", "Mg", "Mg", "Mg", "Mg", "Mg", "Mg", "Mg", "Mg", "Mg", "Mg", "Mg", "Mg", "Mg", "Mg", "Mg", "Mg", "Mg", "Mg", "Mg", "Mg", "Mg", "Mg", "Mg", "Mg", "Mg", "Mg", "Mg", "Mg", "Mg"], "cartesian_positions_angstrom": [[-10.84, -9.986, -17.208], [-7.736, -12.342, -17.053], [-6.918, -3.231, -17.002], [-7.376, -6.241, -16.919], [-10.297, -7.063, -17.103], [-10.037, -4.087, -16.878], [-7.646, -9.246, -16.995], [-4.314, -5.173, -16.927], [-4.622, -8.129, -16.927], [-0.718, -1.075, -16.911], [-10.854, -13.136, -16.779], [-4.897, -11.133, -16.8], [-3.946, -2.18, -16.662], [-9.33, -10.918, -15.111], [-5.87, -6.62, -14.385], [-2.751, -6.492, -14.427], [-1.715, -2.19, -14.314], [-8.64, -4.91, -14.284], [-7.132, -2.124, -14.272], [-6.677, -10.876, -14.244], [-4.384, -3.842, -14.109], [-4.255, -12.608, -14.15], [-4.089, -9.343, -14.142], [-8.687, -8.203, -14.149], [-4.368, -0.454, -14.005], [-2.12, -4.371, -12.392], [-6.567, -4.37, -12.373], [-6.425, -8.69, -12.375], [-2.107, -0.01, -12.322], [-10.795, -8.624, -12.332], [-6.541, -0.043, -12.286], [-10.854, -10.857, -10.825], [-2.18, -2.208, -10.756], [-6.499, -10.872, -10.759], [-6.545, -6.531, -10.754], [-2.215, -6.515, -10.744], [-6.595, -2.198, -10.736], [-8.699, -10.893, -9.248], [-4.308, -10.882, -9.247], [-4.38, -2.192, -9.243], [-8.734, -6.532, -9.228], [-4.378, -6.51, -9.206], [-8.745, -2.201, -9.189], [-8.717, -8.718, -7.692], [-8.718, -4.375, -7.67], [-4.357, -8.711, -7.689], [-4.361, -4.34, -7.674], [-4.357, -0.004, -7.701], [0.001, 0.011, -7.691], [-10.896, -8.716, -6.152], [-2.179, -4.358, -6.152], [-6.537, -8.716, -6.152], [-6.537, -4.358, -6.152], [-6.537, 0.0, -6.152], [-2.179, 0.0, -6.152], [-10.896, -10.896, -4.608], [-2.179, -6.537, -4.608], [-6.537, -10.896, -4.608], [-6.537, -6.537, -4.608], [-6.537, -2.179, -4.608], [-2.179, -2.179, -4.608], [-8.716, -10.896, -3.064], [-8.716, -6.537, -3.064], [-4.358, -10.896, -3.064], [-4.358, -6.537, -3.064], [-4.358, -2.179, -3.064], [-8.716, -2.179, -3.064], [-8.716, -8.716, -1.532], [-8.716, -4.358, -1.532], [-4.358, -8.716, -1.532], [-4.358, -4.358, -1.532], [-4.358, 0.0, -1.532], [0.0, 0.0, -1.532], [-10.896, -8.716, 0.0], [-2.179, -4.358, 0.0], [-6.537, -8.716, 0.0], [-6.537, -4.358, 0.0], [-6.537, 0.0, 0.0], [-2.179, 0.0, 0.0], [-10.896, -10.896, 1.544], [-2.179, -6.537, 1.544], [-6.537, -10.896, 1.544], [-6.537, -6.537, 1.544], [-6.537, -2.179, 1.544], [-2.179, -2.179, 1.544], [-8.716, -10.896, 3.088], [-8.716, -6.537, 3.088], [-4.358, -10.896, 3.088], [-4.358, -6.537, 3.088], [-4.358, -2.179, 3.088], [-8.716, -2.179, 3.088], [-8.716, -8.716, 4.62], [-8.716, -4.358, 4.62], [-4.358, -8.716, 4.62], [-4.358, -4.358, 4.62], [-4.358, 0.0, 4.62], [0.0, 0.0, 4.62], [-10.896, -8.716, 6.152], [-2.179, -4.358, 6.152], [-6.537, -8.716, 6.152], [-6.537, -4.358, 6.152], [-6.537, 0.0, 6.152], [-2.179, 0.0, 6.152], [-10.947, -10.902, 7.654], [-2.15, -6.541, 7.719], [-6.603, -10.889, 7.664], [-6.52, -6.524, 7.723], [-6.562, -2.183, 7.657], [-2.135, -2.184, 7.683], [-4.419, -10.834, 9.164], [-8.791, -10.971, 9.196], [-4.373, -2.233, 9.189], [-8.677, -2.213, 9.29], [-4.324, -6.461, 9.29], [-8.677, -6.521, 9.339], [-4.482, -13.005, 10.628], [-8.896, -8.814, 10.691], [-4.336, -8.703, 10.731], [-4.357, -0.059, 10.731], [-9.732, -4.325, 10.845], [-3.758, -4.328, 10.868], [-7.411, -6.117, 12.15], [-6.419, -2.976, 11.44], [-6.611, -8.918, 12.217], [-6.7, -0.135, 12.215], [-2.208, -0.264, 12.332], [-10.949, -8.654, 12.43], [-2.696, -2.937, 13.13], [-5.043, -4.923, 13.029], [-9.053, -4.398, 13.835], [-2.621, -6.232, 13.894], [-6.032, -11.137, 14.075], [-11.532, -10.936, 14.091], [-8.84, -12.743, 14.191], [-7.893, -1.682, 14.285], [-8.677, -9.321, 14.301], [-5.432, -7.413, 14.297], [-5.049, -2.696, 14.766], [-6.711, -4.934, 16.005], [-4.508, -9.903, 16.534], [-4.757, -12.923, 16.617], [-3.68, -4.028, 16.906], [-7.511, -10.981, 16.737], [-9.512, -2.829, 16.673], [-9.72, -5.916, 16.613], [-10.216, -8.918, 16.836], [-3.428, -0.954, 16.834], [-7.177, -7.896, 16.758], [-10.437, -11.939, 16.773], [-3.96, -6.978, 16.821], [-6.592, -1.885, 17.088], [-5.374, -3.312, 19.481], [-2.404, -2.408, 19.33], [-8.194, -1.323, 19.494], [-5.115, -0.327, 19.349], [-5.787, -6.3, 19.198], [-2.709, -5.426, 19.372], [-8.34, -4.344, 19.061], [-6.108, -9.382, 19.244], [-3.118, -8.438, 19.374], [-8.852, -7.35, 19.305], [-6.433, -12.431, 19.366], [-12.177, -11.422, 19.232], [-9.117, -10.385, 19.362], [-3.755, -3.948, 21.988], [-9.417, -2.918, 21.88], [-6.435, -1.812, 22.048], [-3.397, -0.93, 21.89], [-4.11, -6.957, 21.88], [-9.784, -5.901, 21.928], [-6.808, -4.83, 21.811], [-4.422, -9.98, 21.812], [-10.097, -8.923, 21.958], [-7.132, -7.853, 21.754], [-4.752, -12.973, 22.05], [-10.414, -11.912, 21.838], [-7.426, -10.962, 21.964]]}, "structure_relaxed_in_r2scan": {"lattice_angstrom": [[-8.716, 0.0, 0.0], [-4.358, -13.075, 0.0], [4.529, 0.789, 41.373]], "species": ["Mg", "Mg", "Mg", "Mg", "Mg", "Mg", "Mg", "Mg", "Mg", "Mg", "Mg", "Mg", "Mg", "Sb", "Mg", "Mg", "Mg", "Mg", "Mg", "Mg", "Mg", "Mg", "Mg", "Mg", "Mg", "Sb", "Sb", "Sb", "Sb", "Sb", "Sb", "Al", "Al", "Al", "Al", "Al", "Al", "Sb", "Sb", "Sb", "Sb", "Sb", "Sb", "Ga", "Ga", "Ga", "Ga", "Ga", "Ga", "Sb", "Sb", "Sb", "Sb", "Sb", "Sb", "Al", "Al", "Al", "Al", "Al", "Al", "Sb", "Sb", "Sb", "Sb", "Sb", "Sb", "Ga", "Ga", "Ga", "Ga", "Ga", "Ga", "Sb", "Sb", "Sb", "Sb", "Sb", "Sb", "Al", "Al", "Al", "Al", "Al", "Al", "Sb", "Sb", "Sb", "Sb", "Sb", "Sb", "Ga", "Ga", "Ga", "Ga", "Ga", "Ga", "Sb", "Sb", "Sb", "Sb", "Sb", "Sb", "Al", "Al", "Al", "Al", "Al", "Al", "Sb", "Sb", "Sb", "Sb", "Sb", "Sb", "Ga", "Ga", "Ga", "Ga", "Mg", "Ga", "Mg", "Mg", "Sb", "Sb", "Sb", "Sb", "Mg", "Ga", "Sb", "Mg", "Mg", "Mg", "Mg", "Mg", "Mg", "Mg", "Sb", "Mg", "Mg", "Mg", "Mg", "Mg", "Mg", "Mg", "Mg", "Mg", "Mg", "Mg", "Mg", "Mg", "Mg", "Mg", "Mg", "Mg", "Mg", "Mg", "Mg", "Mg", "Mg", "Mg", "Mg", "Mg", "Mg", "Mg", "Mg", "Mg", "Mg", "Mg", "Mg", "Mg", "Mg", "Mg", "Mg", "Mg", "Mg", "Mg"], "cartesian_positions_angstrom": [[-10.854, -10.009, -17.184], [-7.755, -12.343, -17.046], [-6.92, -3.278, -16.975], [-7.409, -6.266, -16.875], [-10.318, -7.102, -17.089], [-10.042, -4.122, -16.871], [-7.656, -9.266, -16.993], [-4.326, -5.176, -16.924], [-4.642, -8.148, -16.916], [-0.73, -1.078, -16.904], [-10.868, -13.15, -16.772], [-4.909, -11.153, -16.813], [-3.965, -2.193, -16.661], [-9.329, -10.895, -15.093], [-5.85, -6.598, -14.372], [-2.758, -6.472, -14.426], [-1.714, -2.201, -14.318], [-8.63, -4.916, -14.279], [-7.154, -2.121, -14.284], [-6.671, -10.862, -14.273], [-4.377, -3.82, -14.107], [-4.276, -12.608, -14.168], [-4.082, -9.343, -14.17], [-8.652, -8.147, -14.169], [-4.356, -0.474, -14.026], [-2.115, -4.368, -12.381], [-6.558, -4.349, -12.37], [-6.407, -8.695, -12.382], [-2.115, 0.002, -12.327], [-10.77, -8.618, -12.358], [-6.53, -0.034, -12.311], [-10.846, -10.848, -10.841], [-2.18, -2.196, -10.761], [-6.511, -10.868, -10.753], [-6.535, -6.531, -10.766], [-2.219, -6.523, -10.75], [-6.596, -2.181, -10.74], [-8.705, -10.888, -9.231], [-4.306, -10.881, -9.252], [-4.378, -2.182, -9.236], [-8.73, -6.53, -9.232], [-4.376, -6.515, -9.198], [-8.747, -2.189, -9.184], [-8.716, -8.71, -7.694], [-8.717, -4.372, -7.676], [-4.355, -8.717, -7.692], [-4.361, -4.339, -7.678], [-4.358, -0.001, -7.698], [0.003, 0.02, -7.693], [-10.896, -8.716, -6.152], [-2.179, -4.358, -6.152], [-6.537, -8.716, -6.152], [-6.537, -4.358, -6.152], [-6.537, 0.0, -6.152], [-2.179, 0.0, -6.152], [-10.896, -10.896, -4.608], [-2.179, -6.537, -4.608], [-6.537, -10.896, -4.608], [-6.537, -6.537, -4.608], [-6.537, -2.179, -4.608], [-2.179, -2.179, -4.608], [-8.716, -10.896, -3.064], [-8.716, -6.537, -3.064], [-4.358, -10.896, -3.064], [-4.358, -6.537, -3.064], [-4.358, -2.179, -3.064], [-8.716, -2.179, -3.064], [-8.716, -8.716, -1.532], [-8.716, -4.358, -1.532], [-4.358, -8.716, -1.532], [-4.358, -4.358, -1.532], [-4.358, 0.0, -1.532], [0.0, 0.0, -1.532], [-10.896, -8.716, 0.0], [-2.179, -4.358, 0.0], [-6.537, -8.716, 0.0], [-6.537, -4.358, 0.0], [-6.537, 0.0, 0.0], [-2.179, 0.0, 0.0], [-10.896, -10.896, 1.544], [-2.179, -6.537, 1.544], [-6.537, -10.896, 1.544], [-6.537, -6.537, 1.544], [-6.537, -2.179, 1.544], [-2.179, -2.179, 1.544], [-8.716, -10.896, 3.088], [-8.716, -6.537, 3.088], [-4.358, -10.896, 3.088], [-4.358, -6.537, 3.088], [-4.358, -2.179, 3.088], [-8.716, -2.179, 3.088], [-8.716, -8.716, 4.62], [-8.716, -4.358, 4.62], [-4.358, -8.716, 4.62], [-4.358, -4.358, 4.62], [-4.358, 0.0, 4.62], [0.0, 0.0, 4.62], [-10.896, -8.716, 6.152], [-2.179, -4.358, 6.152], [-6.537, -8.716, 6.152], [-6.537, -4.358, 6.152], [-6.537, 0.0, 6.152], [-2.179, 0.0, 6.152], [-10.941, -10.906, 7.673], [-2.155, -6.542, 7.723], [-6.596, -10.888, 7.679], [-6.528, -6.527, 7.729], [-6.557, -2.179, 7.668], [-2.149, -2.183, 7.693], [-4.414, -10.827, 9.187], [-8.784, -10.954, 9.224], [-4.377, -2.227, 9.206], [-8.684, -2.2, 9.269], [-4.331, -6.461, 9.281], [-8.687, -6.528, 9.332], [-4.495, -13.014, 10.632], [-8.912, -8.792, 10.728], [-4.341, -8.681, 10.752], [-4.358, -0.054, 10.745], [-9.713, -4.319, 10.846], [-3.743, -4.347, 10.853], [-7.33, -6.071, 12.178], [-6.428, -3.019, 11.558], [-6.629, -8.898, 12.227], [-6.704, -0.129, 12.207], [-2.201, -0.281, 12.34], [-10.968, -8.649, 12.463], [-2.727, -2.988, 13.088], [-5.006, -4.946, 13.098], [-9.035, -4.358, 13.759], [-2.605, -6.194, 13.948], [-6.046, -11.122, 14.091], [-11.53, -10.949, 14.133], [-8.838, -12.725, 14.246], [-7.89, -1.648, 14.331], [-8.68, -9.402, 14.359], [-5.435, -7.429, 14.338], [-5.056, -2.698, 14.778], [-6.715, -4.92, 16.102], [-4.518, -9.874, 16.582], [-4.731, -12.921, 16.644], [-3.64, -4.012, 16.906], [-7.484, -10.978, 16.778], [-9.495, -2.832, 16.686], [-9.696, -5.9, 16.658], [-10.223, -8.916, 16.854], [-3.392, -0.951, 16.85], [-7.183, -7.916, 16.795], [-10.408, -11.935, 16.795], [-3.953, -6.955, 16.852], [-6.575, -1.861, 17.095], [-5.387, -3.344, 19.465], [-2.4, -2.425, 19.336], [-8.186, -1.34, 19.506], [-5.09, -0.362, 19.356], [-5.801, -6.322, 19.222], [-2.705, -5.442, 19.398], [-8.34, -4.355, 19.075], [-6.114, -9.408, 19.257], [-3.134, -8.46, 19.361], [-8.878, -7.359, 19.319], [-6.418, -12.457, 19.34], [-12.175, -11.438, 19.231], [-9.122, -10.405, 19.35], [-3.736, -3.937, 21.966], [-9.393, -2.907, 21.858], [-6.419, -1.808, 22.016], [-3.375, -0.92, 21.894], [-4.105, -6.944, 21.864], [-9.763, -5.874, 21.932], [-6.802, -4.818, 21.804], [-4.412, -9.97, 21.804], [-10.098, -8.903, 21.924], [-7.127, -7.837, 21.755], [-4.729, -12.963, 22.019], [-10.384, -11.907, 21.82], [-7.42, -10.959, 21.939]]}}, {"contact_face": "(10-10)", "contact_strains_percent": [-0.3, -3.1], "area_angstrom2": 95.0, "formula": "Al20Ga20Mg50Sb46", "electron_barrier_eV": 0.27, "hole_barrier_eV": 0.58, "interface_energy_J_per_m2": 0.2, "rough_electron_barriers_at_the_semiconductors_upper_and_lower_faces_from_the_field_in_its_middle_eV": [0.37, 0.16], "k_mesh": [4, 2, 1], "largest_force_eV_per_angstrom": 0.055, "relaxation_settled": true, "thickest_mixed_layer_angstrom": 3.5, "contact_atoms": 50, "contact_atoms_over_3.6_angstrom_from_the_semiconductors": 22, "structure_from_the_learned_potential": {"lattice_angstrom": [[4.358, 4.358, 0.0], [-13.075, 8.716, 0.0], [-2.552, 3.252, 38.291]], "species": ["Mg", "Mg", "Mg", "Mg", "Mg", "Mg", "Mg", "Mg", "Mg", "Mg", "Mg", "Mg", "Mg", "Mg", "Mg", "Mg", "Sb", "Sb", "Sb", "Sb", "Sb", "Al", "Al", "Al", "Al", "Al", "Sb", "Sb", "Sb", "Sb", "Sb", "Ga", "Ga", "Ga", "Ga", "Ga", "Sb", "Sb", "Sb", "Sb", "Sb", "Al", "Al", "Al", "Al", "Al", "Sb", "Sb", "Sb", "Sb", "Sb", "Ga", "Ga", "Ga", "Ga", "Ga", "Sb", "Sb", "Sb", "Sb", "Sb", "Al", "Al", "Al", "Al", "Al", "Sb", "Sb", "Sb", "Sb", "Sb", "Ga", "Ga", "Ga", "Ga", "Ga", "Sb", "Sb", "Sb", "Sb", "Sb", "Al", "Al", "Al", "Al", "Al", "Sb", "Sb", "Sb", "Sb", "Sb", "Ga", "Ga", "Ga", "Ga", "Ga", "Mg", "Sb", "Sb", "Mg", "Sb", "Sb", "Mg", "Mg", "Mg", "Mg", "Mg", "Sb", "Mg", "Mg", "Mg", "Sb", "Mg", "Mg", "Mg", "Mg", "Mg", "Mg", "Mg", "Mg", "Mg", "Mg", "Mg", "Mg", "Mg", "Mg", "Mg", "Mg", "Mg", "Mg", "Mg", "Mg", "Mg", "Mg", "Mg", "Mg"], "cartesian_positions_angstrom": [[0.356, 6.27, -16.156], [-9.193, 11.247, -16.153], [-7.718, 5.586, -15.881], [-5.438, 7.627, -15.788], [-1.776, 4.059, -15.818], [-11.408, 9.117, -15.804], [-6.278, 10.59, -15.062], [-2.502, 6.996, -15.061], [-1.17, 1.134, -14.897], [1.052, 3.33, -14.893], [-4.632, 4.692, -14.788], [-8.502, 8.509, -14.742], [-8.736, 11.48, -13.226], [0.003, 6.105, -13.211], [-8.642, 6.162, -12.778], [-4.397, 6.879, -12.691], [-2.315, 4.447, -12.56], [-10.737, 8.648, -12.538], [-6.624, 8.717, -12.391], [-6.421, 4.354, -12.367], [2.153, 4.378, -12.339], [-2.144, 2.295, -10.84], [-10.922, 10.814, -10.841], [-6.592, 10.932, -10.763], [-2.104, 6.495, -10.743], [-6.545, 6.549, -10.654], [0.004, 2.18, -9.27], [-8.767, 10.912, -9.244], [0.066, 6.525, -9.228], [-4.314, 6.548, -9.208], [-8.764, 6.529, -9.203], [-8.718, 8.744, -7.681], [-4.359, 4.338, -7.678], [-4.358, 8.717, -7.659], [-0.011, 0.015, -7.691], [0.012, 4.34, -7.688], [-10.896, 8.716, -6.152], [-6.537, 4.358, -6.152], [-6.537, 8.716, -6.152], [2.179, 4.358, -6.152], [-2.179, 4.358, -6.152], [-6.537, 10.896, -4.608], [-2.179, 6.537, -4.608], [-6.537, 6.537, -4.608], [-10.896, 10.896, -4.608], [-2.179, 2.179, -4.608], [-8.716, 6.537, -3.064], [0.0, 6.537, -3.064], [-4.358, 6.537, -3.064], [-8.716, 10.896, -3.064], [0.0, 2.179, -3.064], [-8.716, 8.716, -1.532], [-4.358, 4.358, -1.532], [-4.358, 8.716, -1.532], [0.0, 0.0, -1.532], [0.0, 4.358, -1.532], [-10.896, 8.716, 0.0], [-6.537, 4.358, 0.0], [-6.537, 8.716, 0.0], [2.179, 4.358, 0.0], [-2.179, 4.358, 0.0], [-6.537, 10.896, 1.544], [-2.179, 6.537, 1.544], [-6.537, 6.537, 1.544], [-10.896, 10.896, 1.544], [-2.179, 2.179, 1.544], [-8.716, 6.537, 3.088], [0.0, 6.537, 3.088], [-4.358, 6.537, 3.088], [-8.716, 10.896, 3.088], [0.0, 2.179, 3.088], [-8.716, 8.716, 4.62], [-4.358, 4.358, 4.62], [-4.358, 8.716, 4.62], [0.0, 0.0, 4.62], [0.0, 4.358, 4.62], [-10.896, 8.716, 6.152], [-6.537, 4.358, 6.152], [-6.537, 8.716, 6.152], [2.179, 4.358, 6.152], [-2.179, 4.358, 6.152], [-6.533, 10.889, 7.708], [-2.185, 6.538, 7.687], [-6.509, 6.55, 7.699], [-10.942, 10.894, 7.679], [-2.233, 2.173, 7.664], [-0.07, 2.164, 9.207], [-0.013, 6.533, 9.239], [-8.766, 10.826, 9.234], [-8.687, 6.611, 9.252], [-4.327, 6.52, 9.264], [-4.166, 8.761, 10.708], [-0.082, 4.357, 10.774], [-12.984, 8.664, 10.762], [-4.334, 4.32, 10.807], [-8.751, 8.701, 10.984], [-11.018, 10.232, 11.736], [2.168, 4.245, 12.273], [-6.354, 8.951, 12.252], [-11.007, 7.374, 12.265], [-2.091, 8.684, 12.379], [-2.201, 4.253, 12.512], [-5.87, 6.573, 13.849], [-8.949, 9.312, 13.883], [0.091, 5.2, 14.07], [-1.198, 1.993, 14.094], [-2.564, 6.681, 14.295], [-11.951, 8.928, 14.54], [2.216, 2.991, 14.961], [-4.072, 3.882, 14.898], [-6.05, 9.315, 15.092], [-8.357, 6.906, 15.368], [-8.073, 11.078, 16.658], [-6.553, 5.029, 16.688], [-0.74, 3.704, 16.676], [1.462, 5.866, 16.69], [-4.386, 7.184, 16.676], [-10.142, 8.881, 16.821], [-1.436, 6.596, 17.437], [-5.135, 10.244, 17.855], [0.009, 0.869, 17.543], [-3.596, 4.425, 17.846], [-7.226, 8.121, 17.776], [2.211, 3.06, 17.96], [-3.29, 8.345, 19.462], [-11.326, 7.738, 19.553], [-1.839, 2.517, 19.502], [-5.503, 6.211, 19.479], [-9.084, 9.869, 19.616], [0.215, 4.808, 19.457], [-4.775, 3.31, 20.504], [-8.417, 7.015, 20.541], [1.015, 1.972, 20.584], [-2.599, 5.491, 20.602], [-6.16, 9.084, 20.604], [3.296, 4.008, 20.601]]}, "structure_relaxed_in_r2scan": {"lattice_angstrom": [[4.358, 4.358, 0.0], [-13.075, 8.716, 0.0], [-2.502, 3.315, 38.269]], "species": ["Mg", "Mg", "Mg", "Mg", "Mg", "Mg", "Mg", "Mg", "Mg", "Mg", "Mg", "Mg", "Mg", "Mg", "Mg", "Mg", "Sb", "Sb", "Sb", "Sb", "Sb", "Al", "Al", "Al", "Al", "Al", "Sb", "Sb", "Sb", "Sb", "Sb", "Ga", "Ga", "Ga", "Ga", "Ga", "Sb", "Sb", "Sb", "Sb", "Sb", "Al", "Al", "Al", "Al", "Al", "Sb", "Sb", "Sb", "Sb", "Sb", "Ga", "Ga", "Ga", "Ga", "Ga", "Sb", "Sb", "Sb", "Sb", "Sb", "Al", "Al", "Al", "Al", "Al", "Sb", "Sb", "Sb", "Sb", "Sb", "Ga", "Ga", "Ga", "Ga", "Ga", "Sb", "Sb", "Sb", "Sb", "Sb", "Al", "Al", "Al", "Al", "Al", "Sb", "Sb", "Sb", "Sb", "Sb", "Ga", "Ga", "Ga", "Ga", "Ga", "Mg", "Sb", "Sb", "Mg", "Sb", "Sb", "Mg", "Mg", "Mg", "Mg", "Mg", "Sb", "Mg", "Mg", "Mg", "Sb", "Mg", "Mg", "Mg", "Mg", "Mg", "Mg", "Mg", "Mg", "Mg", "Mg", "Mg", "Mg", "Mg", "Mg", "Mg", "Mg", "Mg", "Mg", "Mg", "Mg", "Mg", "Mg", "Mg", "Mg"], "cartesian_positions_angstrom": [[0.346, 6.26, -16.179], [-9.203, 11.248, -16.174], [-7.703, 5.541, -15.911], [-5.44, 7.607, -15.814], [-1.775, 4.045, -15.888], [-11.396, 9.102, -15.843], [-6.282, 10.565, -15.094], [-2.504, 6.956, -15.091], [-1.195, 1.134, -14.956], [1.063, 3.296, -14.945], [-4.628, 4.656, -14.782], [-8.5, 8.493, -14.787], [-8.695, 11.578, -13.306], [-0.046, 6.041, -13.273], [-8.622, 6.118, -12.843], [-4.398, 6.893, -12.732], [-2.344, 4.47, -12.516], [-10.7, 8.651, -12.531], [-6.637, 8.71, -12.414], [-6.4, 4.351, -12.367], [2.148, 4.392, -12.358], [-2.131, 2.309, -10.827], [-10.915, 10.811, -10.844], [-6.568, 10.925, -10.772], [-2.122, 6.505, -10.721], [-6.547, 6.539, -10.649], [0.016, 2.186, -9.247], [-8.75, 10.921, -9.24], [0.065, 6.529, -9.217], [-4.322, 6.561, -9.172], [-8.762, 6.533, -9.174], [-8.719, 8.752, -7.683], [-4.357, 4.339, -7.679], [-4.359, 8.725, -7.647], [-0.009, 0.014, -7.692], [0.015, 4.351, -7.688], [-10.896, 8.716, -6.152], [-6.537, 4.358, -6.152], [-6.537, 8.716, -6.152], [2.179, 4.358, -6.152], [-2.179, 4.358, -6.152], [-6.537, 10.896, -4.608], [-2.179, 6.537, -4.608], [-6.537, 6.537, -4.608], [-10.896, 10.896, -4.608], [-2.179, 2.179, -4.608], [-8.716, 6.537, -3.064], [0.0, 6.537, -3.064], [-4.358, 6.537, -3.064], [-8.716, 10.896, -3.064], [0.0, 2.179, -3.064], [-8.716, 8.716, -1.532], [-4.358, 4.358, -1.532], [-4.358, 8.716, -1.532], [0.0, 0.0, -1.532], [0.0, 4.358, -1.532], [-10.896, 8.716, 0.0], [-6.537, 4.358, 0.0], [-6.537, 8.716, 0.0], [2.179, 4.358, 0.0], [-2.179, 4.358, 0.0], [-6.537, 10.896, 1.544], [-2.179, 6.537, 1.544], [-6.537, 6.537, 1.544], [-10.896, 10.896, 1.544], [-2.179, 2.179, 1.544], [-8.716, 6.537, 3.088], [0.0, 6.537, 3.088], [-4.358, 6.537, 3.088], [-8.716, 10.896, 3.088], [0.0, 2.179, 3.088], [-8.716, 8.716, 4.62], [-4.358, 4.358, 4.62], [-4.358, 8.716, 4.62], [0.0, 0.0, 4.62], [0.0, 4.358, 4.62], [-10.896, 8.716, 6.152], [-6.537, 4.358, 6.152], [-6.537, 8.716, 6.152], [2.179, 4.358, 6.152], [-2.179, 4.358, 6.152], [-6.528, 10.889, 7.719], [-2.192, 6.536, 7.701], [-6.511, 6.553, 7.71], [-10.932, 10.896, 7.688], [-2.227, 2.172, 7.671], [-0.06, 2.15, 9.203], [-0.012, 6.516, 9.234], [-8.754, 10.817, 9.233], [-8.686, 6.628, 9.265], [-4.338, 6.518, 9.28], [-4.164, 8.768, 10.712], [-0.084, 4.336, 10.777], [-12.936, 8.647, 10.746], [-4.331, 4.302, 10.817], [-8.786, 8.714, 11.016], [-11.077, 10.215, 11.876], [2.207, 4.245, 12.234], [-6.364, 8.974, 12.239], [-10.983, 7.394, 12.366], [-2.098, 8.667, 12.383], [-2.205, 4.224, 12.506], [-5.879, 6.573, 13.858], [-8.941, 9.346, 13.954], [0.085, 5.189, 14.064], [-1.221, 1.994, 14.113], [-2.585, 6.634, 14.286], [-11.985, 8.995, 14.594], [2.254, 3.025, 14.969], [-4.144, 3.86, 14.878], [-6.07, 9.282, 15.106], [-8.404, 6.892, 15.352], [-8.06, 11.08, 16.617], [-6.584, 5.056, 16.713], [-0.715, 3.702, 16.687], [1.469, 5.872, 16.729], [-4.404, 7.195, 16.677], [-10.142, 8.891, 16.826], [-1.444, 6.606, 17.411], [-5.148, 10.207, 17.822], [0.014, 0.866, 17.559], [-3.618, 4.414, 17.824], [-7.236, 8.094, 17.746], [2.213, 3.048, 17.941], [-3.274, 8.36, 19.459], [-11.308, 7.744, 19.548], [-1.793, 2.564, 19.497], [-5.469, 6.225, 19.465], [-9.072, 9.876, 19.614], [0.257, 4.829, 19.453], [-4.773, 3.321, 20.45], [-8.411, 6.998, 20.497], [1.054, 1.97, 20.538], [-2.577, 5.508, 20.482], [-6.155, 9.087, 20.57], [3.304, 4.029, 20.564]]}}, {"contact_face": "(10-10)", "contact_strains_percent": [2.1, -5.4], "area_angstrom2": 95.0, "formula": "Al20Ga20Mg52Sb46", "electron_barrier_eV": 0.18, "hole_barrier_eV": 0.67, "interface_energy_J_per_m2": 0.13, "k_mesh": [4, 4, 1], "largest_force_eV_per_angstrom": 0.056, "relaxation_settled": true, "thickest_mixed_layer_angstrom": 4.6, "contact_atoms": 52, "contact_atoms_over_3.6_angstrom_from_the_semiconductors": 19, "structure_from_the_learned_potential": {"lattice_angstrom": [[4.358, 8.716, 0.0], [-8.716, 4.358, 0.0], [-0.531, -1.486, 38.344]], "species": ["Mg", "Mg", "Mg", "Mg", "Mg", "Mg", "Mg", "Mg", "Mg", "Mg", "Mg", "Mg", "Sb", "Mg", "Mg", "Al", "Mg", "Sb", "Sb", "Sb", "Sb", "Mg", "Mg", "Al", "Mg", "Al", "Al", "Al", "Sb", "Sb", "Sb", "Sb", "Sb", "Ga", "Ga", "Ga", "Ga", "Ga", "Sb", "Sb", "Sb", "Sb", "Sb", "Al", "Al", "Al", "Al", "Al", "Sb", "Sb", "Sb", "Sb", "Sb", "Ga", "Ga", "Ga", "Ga", "Ga", "Sb", "Sb", "Sb", "Sb", "Sb", "Al", "Al", "Al", "Al", "Al", "Sb", "Sb", "Sb", "Sb", "Sb", "Ga", "Ga", "Ga", "Ga", "Ga", "Sb", "Sb", "Sb", "Sb", "Sb", "Al", "Al", "Al", "Al", "Al", "Sb", "Sb", "Sb", "Sb", "Sb", "Mg", "Ga", "Ga", "Ga", "Ga", "Mg", "Mg", "Mg", "Mg", "Sb", "Ga", "Sb", "Sb", "Mg", "Sb", "Mg", "Mg", "Mg", "Mg", "Sb", "Sb", "Mg", "Mg", "Mg", "Mg", "Mg", "Mg", "Mg", "Mg", "Mg", "Mg", "Mg", "Mg", "Mg", "Mg", "Mg", "Mg", "Mg", "Mg", "Mg", "Mg", "Mg", "Mg", "Mg", "Mg"], "cartesian_positions_angstrom": [[-0.544, 7.15, -16.582], [-4.917, 9.333, -16.504], [-2.003, 4.275, -16.361], [-6.378, 6.419, -16.246], [0.808, 10.008, -16.283], [-3.418, 12.154, -16.261], [-0.552, 1.614, -15.638], [-3.448, 6.841, -15.621], [2.342, 7.45, -15.512], [-2.035, 9.598, -15.317], [0.85, 4.606, -15.078], [-4.918, 3.967, -14.956], [-2.36, 2.822, -13.699], [-0.148, 7.415, -13.687], [-4.721, 10.012, -13.544], [-2.107, 5.49, -13.471], [-4.67, 6.606, -12.904], [2.442, 8.023, -12.632], [-6.459, 4.343, -12.373], [1.867, 4.048, -12.324], [-2.267, 8.952, -12.312], [-0.139, 1.507, -12.289], [0.431, 9.94, -11.93], [-2.134, 6.546, -10.985], [-2.159, 3.673, -10.814], [2.138, 6.21, -10.746], [-2.216, 11.059, -10.611], [-6.484, 6.389, -10.544], [-0.104, 2.157, -9.304], [-4.278, 2.238, -9.26], [-0.039, 6.552, -9.27], [-4.221, 6.575, -9.22], [-4.43, 10.869, -9.185], [-4.344, 4.409, -7.67], [-4.346, 8.727, -7.647], [-0.042, 0.007, -7.694], [-0.006, 4.363, -7.712], [0.016, 8.739, -7.703], [-6.537, 4.358, -6.152], [2.179, 4.358, -6.152], [2.179, 8.716, -6.152], [-2.179, 4.358, -6.152], [-2.179, 8.716, -6.152], [-2.179, 10.896, -4.608], [-6.537, 6.537, -4.608], [2.179, 6.537, -4.608], [-2.179, 2.179, -4.608], [-2.179, 6.537, -4.608], [-4.358, 2.179, -3.064], [-4.358, 6.537, -3.064], [-4.358, 10.896, -3.064], [0.0, 2.179, -3.064], [0.0, 6.537, -3.064], [-4.358, 4.358, -1.532], [-4.358, 8.716, -1.532], [0.0, 0.0, -1.532], [0.0, 4.358, -1.532], [0.0, 8.716, -1.532], [-6.537, 4.358, 0.0], [2.179, 4.358, 0.0], [2.179, 8.716, 0.0], [-2.179, 4.358, 0.0], [-2.179, 8.716, 0.0], [-2.179, 10.896, 1.544], [-6.537, 6.537, 1.544], [2.179, 6.537, 1.544], [-2.179, 2.179, 1.544], [-2.179, 6.537, 1.544], [-4.358, 2.179, 3.088], [-4.358, 6.537, 3.088], [-4.358, 10.896, 3.088], [0.0, 2.179, 3.088], [0.0, 6.537, 3.088], [-4.358, 4.358, 4.62], [-4.358, 8.716, 4.62], [0.0, 0.0, 4.62], [0.0, 4.358, 4.62], [0.0, 8.716, 4.62], [-6.537, 4.358, 6.152], [2.179, 4.358, 6.152], [2.179, 8.716, 6.152], [-2.179, 4.358, 6.152], [-2.179, 8.716, 6.152], [-2.163, 10.896, 7.692], [-6.526, 6.561, 7.686], [2.289, 6.54, 7.727], [-2.27, 2.166, 7.691], [-2.264, 6.525, 7.627], [-0.044, 6.58, 9.125], [-0.049, 2.097, 9.238], [-4.361, 6.468, 9.288], [-0.043, 10.836, 9.362], [-4.231, 10.979, 9.469], [-6.346, 4.297, 10.277], [-1.167, 4.434, 10.337], [-3.339, 8.611, 10.606], [-0.662, 8.616, 10.816], [-3.577, 4.252, 11.033], [3.344, 9.01, 11.276], [1.963, 6.167, 11.274], [1.22, 3.033, 11.617], [-3.818, 10.884, 12.915], [-5.161, 8.451, 12.733], [0.989, 8.283, 12.836], [-0.398, 5.127, 12.957], [-7.32, 4.9, 13.035], [-1.958, 7.678, 13.247], [-2.381, 2.161, 13.256], [-4.709, 3.801, 13.531], [1.953, 5.968, 14.379], [3.25, 8.679, 14.6], [0.193, 2.844, 14.583], [-1.755, 10.119, 14.815], [-3.622, 6.054, 15.004], [0.405, 8.393, 15.935], [-5.659, 7.77, 16.174], [-1.018, 5.422, 16.164], [-7.04, 4.836, 16.256], [-2.543, 2.572, 16.238], [-4.168, 10.721, 16.344], [3.168, 8.822, 17.54], [-1.147, 10.937, 17.492], [1.742, 5.913, 17.369], [-2.634, 8.034, 17.01], [0.308, 2.961, 17.482], [-4.15, 4.982, 17.519], [-3.307, 12.154, 19.258], [1.073, 9.976, 19.28], [-4.691, 9.224, 19.05], [-0.43, 7.151, 18.952], [-6.204, 6.29, 19.23], [-1.851, 4.136, 19.174], [2.46, 7.342, 20.155], [-1.863, 9.563, 20.21], [1.07, 4.511, 20.062], [-3.285, 6.704, 19.994], [-0.357, 1.675, 20.228], [-4.807, 3.702, 20.268]]}, "structure_relaxed_in_r2scan": {"lattice_angstrom": [[4.358, 8.716, 0.0], [-8.716, 4.358, 0.0], [-0.557, -1.559, 38.448]], "species": ["Mg", "Mg", "Mg", "Mg", "Mg", "Mg", "Mg", "Mg", "Mg", "Mg", "Mg", "Mg", "Sb", "Mg", "Mg", "Al", "Mg", "Sb", "Sb", "Sb", "Sb", "Mg", "Mg", "Al", "Mg", "Al", "Al", "Al", "Sb", "Sb", "Sb", "Sb", "Sb", "Ga", "Ga", "Ga", "Ga", "Ga", "Sb", "Sb", "Sb", "Sb", "Sb", "Al", "Al", "Al", "Al", "Al", "Sb", "Sb", "Sb", "Sb", "Sb", "Ga", "Ga", "Ga", "Ga", "Ga", "Sb", "Sb", "Sb", "Sb", "Sb", "Al", "Al", "Al", "Al", "Al", "Sb", "Sb", "Sb", "Sb", "Sb", "Ga", "Ga", "Ga", "Ga", "Ga", "Sb", "Sb", "Sb", "Sb", "Sb", "Al", "Al", "Al", "Al", "Al", "Sb", "Sb", "Sb", "Sb", "Sb", "Mg", "Ga", "Ga", "Ga", "Ga", "Mg", "Mg", "Mg", "Mg", "Sb", "Ga", "Sb", "Sb", "Mg", "Sb", "Mg", "Mg", "Mg", "Mg", "Sb", "Sb", "Mg", "Mg", "Mg", "Mg", "Mg", "Mg", "Mg", "Mg", "Mg", "Mg", "Mg", "Mg", "Mg", "Mg", "Mg", "Mg", "Mg", "Mg", "Mg", "Mg", "Mg", "Mg", "Mg", "Mg"], "cartesian_positions_angstrom": [[-0.553, 7.131, -16.593], [-4.937, 9.299, -16.545], [-2.009, 4.279, -16.411], [-6.376, 6.413, -16.285], [0.793, 10.022, -16.322], [-3.414, 12.166, -16.322], [-0.533, 1.628, -15.613], [-3.444, 6.84, -15.62], [2.344, 7.444, -15.519], [-2.046, 9.608, -15.342], [0.897, 4.61, -15.119], [-4.953, 3.963, -15.005], [-2.373, 2.826, -13.683], [-0.167, 7.418, -13.696], [-4.761, 9.938, -13.604], [-2.093, 5.478, -13.465], [-4.682, 6.617, -12.94], [2.418, 7.998, -12.623], [-6.459, 4.345, -12.359], [1.833, 4.037, -12.286], [-2.284, 8.973, -12.305], [-0.147, 1.49, -12.295], [0.422, 9.929, -11.919], [-2.13, 6.538, -11.003], [-2.15, 3.656, -10.806], [2.137, 6.191, -10.727], [-2.213, 11.068, -10.608], [-6.457, 6.373, -10.548], [-0.081, 2.155, -9.285], [-4.281, 2.234, -9.236], [-0.048, 6.555, -9.256], [-4.206, 6.59, -9.199], [-4.424, 10.877, -9.165], [-4.344, 4.419, -7.672], [-4.345, 8.73, -7.644], [-0.04, 0.012, -7.687], [-0.002, 4.363, -7.713], [0.014, 8.733, -7.702], [-6.537, 4.358, -6.152], [2.179, 4.358, -6.152], [2.179, 8.716, -6.152], [-2.179, 4.358, -6.152], [-2.179, 8.716, -6.152], [-2.179, 10.896, -4.608], [-6.537, 6.537, -4.608], [2.179, 6.537, -4.608], [-2.179, 2.179, -4.608], [-2.179, 6.537, -4.608], [-4.358, 2.179, -3.064], [-4.358, 6.537, -3.064], [-4.358, 10.896, -3.064], [0.0, 2.179, -3.064], [0.0, 6.537, -3.064], [-4.358, 4.358, -1.532], [-4.358, 8.716, -1.532], [0.0, 0.0, -1.532], [0.0, 4.358, -1.532], [0.0, 8.716, -1.532], [-6.537, 4.358, 0.0], [2.179, 4.358, 0.0], [2.179, 8.716, 0.0], [-2.179, 4.358, 0.0], [-2.179, 8.716, 0.0], [-2.179, 10.896, 1.544], [-6.537, 6.537, 1.544], [2.179, 6.537, 1.544], [-2.179, 2.179, 1.544], [-2.179, 6.537, 1.544], [-4.358, 2.179, 3.088], [-4.358, 6.537, 3.088], [-4.358, 10.896, 3.088], [0.0, 2.179, 3.088], [0.0, 6.537, 3.088], [-4.358, 4.358, 4.62], [-4.358, 8.716, 4.62], [0.0, 0.0, 4.62], [0.0, 4.358, 4.62], [0.0, 8.716, 4.62], [-6.537, 4.358, 6.152], [2.179, 4.358, 6.152], [2.179, 8.716, 6.152], [-2.179, 4.358, 6.152], [-2.179, 8.716, 6.152], [-2.152, 10.893, 7.694], [-6.528, 6.562, 7.694], [2.293, 6.536, 7.73], [-2.271, 2.172, 7.7], [-2.253, 6.52, 7.621], [-0.038, 6.583, 9.118], [-0.062, 2.086, 9.234], [-4.345, 6.466, 9.253], [-0.04, 10.835, 9.362], [-4.212, 10.984, 9.444], [-6.298, 4.281, 10.335], [-1.136, 4.429, 10.376], [-3.332, 8.616, 10.599], [-0.617, 8.612, 10.838], [-3.561, 4.278, 11.057], [3.333, 9.04, 11.324], [1.956, 6.212, 11.327], [1.216, 3.054, 11.606], [-3.913, 10.945, 13.055], [-5.163, 8.481, 12.659], [1.011, 8.291, 12.92], [-0.324, 5.172, 12.929], [-7.277, 4.919, 13.018], [-1.915, 7.701, 13.217], [-2.367, 2.169, 13.248], [-4.668, 3.818, 13.56], [1.962, 5.985, 14.414], [3.231, 8.716, 14.646], [0.163, 2.854, 14.551], [-1.785, 10.124, 14.802], [-3.58, 6.148, 14.98], [0.421, 8.408, 15.92], [-5.674, 7.767, 16.174], [-1.007, 5.406, 16.139], [-7.064, 4.82, 16.273], [-2.544, 2.553, 16.226], [-4.186, 10.732, 16.354], [3.135, 8.815, 17.555], [-1.115, 10.946, 17.468], [1.736, 5.909, 17.382], [-2.626, 8.062, 17.053], [0.305, 2.945, 17.46], [-4.135, 4.99, 17.486], [-3.312, 12.114, 19.26], [1.042, 9.964, 19.308], [-4.693, 9.203, 19.136], [-0.443, 7.155, 18.987], [-6.207, 6.26, 19.237], [-1.878, 4.082, 19.174], [2.442, 7.334, 20.205], [-1.856, 9.555, 20.243], [1.055, 4.482, 20.102], [-3.28, 6.682, 20.057], [-0.38, 1.618, 20.255], [-4.807, 3.695, 20.308]]}}], "notes_on_the_results": {"notes": ["in cells 1, 2, 3 and 4 the two interfaces together are rich in the semiconductor's anions, as the search could choose among a face's endings and add atoms; a real contact with fewer to draw on could have another barrier", "in all of its cells the two crystals have mixed, so the interface isn't abrupt: the barrier there is that of the mixed layer found, and not of the contact's own crystal and face, and the interface energy includes the heat of that reaction, as far as this thin cell and short search let it go", "the search could add or remove atoms at the chemical potentials given, as if from a reservoir, and the interface energy includes what that gained; had the two crystals been their only source, with pure elements left over or the alloy's proportions shifted, the same cells would give 0.23 J/m², or less if those elements reacted in turn", "along (001) this ordered alloy is a stack of pure planes, and the search tried only three of each face's four endings, so which parent compound's layer meets the contact, and a surplus of up to a plane, may come from that limit or from only a slight preference"]}, "run_times": ["structure search with the learned potential PET-MAD, 8 runs (82 to 177 atoms): 565 to 1,033 s each on 16 vCPUs (AMD EPYC).", "r²SCAN relaxation in our DFT code, 4 runs (82 to 177 atoms): 67 to 234 s each on 16 vCPUs (AMD EPYC, Intel Xeon).", "r²SCAN single point in our DFT code (82 atoms): 342 s on 16 vCPUs (Intel Xeon).", "r²SCAN single point in our DFT code, 3 runs (136 to 177 atoms): 274 to 293 s each on 16 vCPUs (AMD EPYC, Intel Xeon)."]}